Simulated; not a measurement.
{"formula": "MnInIBr2", "space_group": "P2_1/m", "property": "relaxed structure and formation energy", "method": {"name": "r²SCAN+U+rVV10 (U = 1.7 eV on Mn)", "program": "dft", "known_error": "On oxides and halides with a U in our tests, it missed measured formation enthalpies by 0.03 eV per atom and volumes by 2% on average. Its competing phases and elements may have used any of our builds. Put on one zero, their energies agreed within 0.13 meV per atom in nine of ten, but about one magnetic run in fifty ended in another state."}, "notes": ["The values with spin–orbit coupling rest on a further run, with no atom moved and the spins started along c. All the others leave it out.", "The hull is built from a list of measured and predicted phases of these elements, in the same method. Most of those were relaxed by a learned potential and then loosely by DFT, which in a few left the potential's cell as it was.", "The energies of the metals with a U, and of O₂, F₂ and Cl₂, each have a shift that is fitted to measured formation enthalpies.", "A label such as Br1 counts that element's sites, in the structure's order.", "Our list of phases has no other structure of this formula, so none was compared.", "Its gap is called direct or indirect in the zone of the magnetic cell, which is twice as large as the crystal's primitive cell and folds its bands.", "In our tests on five chlorides and bromides, the gap in r²SCAN with a U was up to 1.5 eV too narrow.", "r²SCAN+U+rVV10 can choose the wrong magnetic order, or give one to a crystal that really has none."], "caution": "Some of these results are doubtful; see the notes after them.", "values": {"formation_energy_eV_per_atom": -0.857, "energy_above_hull_meV_per_atom": 107, "band_gap_eV": 1.87, "gap_is_direct": false, "least_direct_gap_eV": 2.22, "density_g_per_cm3": 4.37, "volume_Å3_per_atom": 34.7, "magnetic_order": "antiferromagnetic", "kind_of_order_is_decided_in_this_method": true, "net_moment_μB_per_formula_unit": 0.0, "formation_energy_with_spin_orbit_eV_per_atom": -0.848, "band_gap_with_spin_orbit_eV": 1.82, "dimensions_of_bonding": 2, "is_polar": false, "nearest_neighbours_Å": {"Mn–Br": 2.52, "Mn–I": 2.71, "In–Br": 3.18}, "neighbours": {"Mn": "3 Br (1 at 2.52 and 2 at 2.53 Å) and 1 I at 2.71 Å [MnBr₃I tetrahedron, angles 103 to 112°]", "In": "3 Br (2 at 3.18 and 1 at 3.64 Å), 2 I at 3.29 Å and 2 In at 3.68 Å", "I": "1 Mn at 2.71 Å and 2 In at 3.29 Å", "Br1": "2 Mn at 2.53 Å (108° apart)", "Br2": "1 Mn at 2.52 Å and 3 In (2 at 3.18 and 1 at 3.64 Å)"}, "lowest_mixture_of_other_formulas": [{"formula": "MnBr2", "space_group": "P-3m1", "share_of_atoms": 0.6, "formation_energy_eV_per_atom": -1.259, "structure_is_from": "the Materials Project"}, {"formula": "InI", "space_group": "Cmcm", "share_of_atoms": 0.4, "formation_energy_eV_per_atom": -0.522, "structure_is_from": "the Materials Project"}], "energy_above_that_mixture_meV_per_atom": 107}, "structure": {"cell": {"a": 6.67, "b": 4.101, "c": 12.93, "beta": 101.16}, "sites": [["Mn", "2e", 0.0068, 0.25, 0.1894], ["In", "2e", 0.3938, 0.25, 0.5948], ["I", "2e", 0.4186, 0.25, 0.2121], ["Br", "2e", 0.152, 0.25, 0.9076], ["Br", "2e", -0.044, 0.25, 0.3776]], "relaxed_in": "r²SCAN+U+rVV10 (U = 1.7 eV on Mn)", "before_relaxation": {"source": "a calculated one from the Alexandria database", "space_group": "P2_1/m", "cell": {"a": 7.241, "b": 4.377, "c": 12.845, "beta": 101.93}, "sites": [["Mn", "2e", 0.1565, 0.25, 0.1981], ["In", "2e", 0.2341, 0.25, 0.6663], ["I", "2e", 0.5009, 0.25, 0.1593], ["Br", "2e", 0.0195, 0.25, 0.8721], ["Br", "2e", 0.1224, 0.25, 0.3861]]}}, "notes_on_the_results": {"notes": ["DFT reaches this structure both by itself and after a learned potential has taken the relaxation's first steps. No distortion of lower symmetry was looked for, except any that an order of spins or orbitals brings, so the crystal may be unstable against one.", "The crystal's relaxation moved far from the starting structure.", "Through its 1 I and 3 Br, Mn shares corners with 2 Mn (Mn–Br–Mn 108°) and 5 In. Through its 2 I and 3 Br, In shares edges with 4 In, and corners with 5 Mn.", "The strongest bonds, judged by their lengths, form layers, and the shortest contact between those is Mn–Br at 3.95 Å.", "The formation energy is relative to Mn's fitted energy, fcc In, solid I₂ and solid Br₂.", "Occupations of the d shells' natural orbitals, out of 1 for each spin, with U = 1.7 eV on Mn: Mn, majority 1.00 × 4, 0.99 and minority 0.08, 0.07 × 2, 0.03 × 2."]}, "run_times": {"relaxation_and_ground_state": ["The learned potential PET-OMat, first guess at the structure, which DFT may not use (10 atoms): 11 s on 4 vCPUs (AMD EPYC).", "r²SCAN+U+rVV10 single point, 8 runs (10 atoms, spin-polarised): from 17 s (36 k-points, light settings) to 22 s (30 k-points) on 4 vCPUs (Intel Xeon), summing to 2.5 min.", "r²SCAN+U+rVV10 single point, 16 runs (spin-polarised, light settings): from 8 s (20 atoms, 18 k-points) to 19 s (20 atoms, 48 k-points) on 16 vCPUs (Intel Xeon), summing to 3.2 min.", "r²SCAN+U+rVV10 relaxation, 7 runs (spin-polarised): from 12 s (10 atoms, 36 k-points, 2 steps) to 98 s (20 atoms, 72 k-points, 6 steps) on 16 vCPUs (Intel Xeon), summing to 4.7 min.", "r²SCAN+U+rVV10 single point with band energies, 4 runs (20 atoms, spin-polarised): from 23 s (12 k-points, bands at 17 k-points) to 2.2 min (72 k-points, bands at 96 k-points) on 16 vCPUs (Intel Xeon), summing to 5.5 min.", "r²SCAN+U+rVV10+SOC single point with band energies (20 atoms, 12 k-points, bands at 17 k-points): 68 s on 16 vCPUs (Intel Xeon).", "Together these used 4.0 vCPU-hours."]}}